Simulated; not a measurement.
{"formula": "Rb3PbCr2Cl9", "space_group": "C2", "property": "refractive index and optical absorption", "method": {"name": "r²SCAN+U+rVV10 by independent particles, moved to HSE06's gap, without excitons, local fields, phonons or spin–orbit coupling", "program": "dft", "known_error": "We have no test on magnets, and in our tests on 54 other crystals with direct gaps over 1.2 eV, it missed the refractive index measured below the gap by 3% on average."}, "notes": ["Spin–orbit coupling, which is left out, narrows the band gap by an estimated 0.06 eV, and may move the onsets by as much.", "The onsets share the error of HSE06's gap. In our tests on 44 magnetic insulators of 3d metals, HSE06 missed the measured gap, mostly an edge of absorption, by 0.7 eV on average, and was usually too wide.", "Coordinates of k are in the reciprocal axes of the conventional cell.", "The remaining notes are on the crystal's structure and ground state.", "In our tests on five chlorides and bromides, the gap in r²SCAN with a U was up to 1.5 eV too narrow.", "r²SCAN+U+rVV10 can choose the wrong magnetic order, or give one to a crystal that really has none.", "With a U, an order of the d orbitals can distort a crystal far more than it really does."], "caution": "Some of these results are doubtful; see the notes after them.", "structure": {"cell": {"a": 12.347, "b": 7.498, "c": 9.006, "beta": 91.69}, "sites": [["Rb", "2a", 0, 0, 0], ["Rb", "4c", 0.1602, 0.5195, 0.6634], ["Pb", "2b", 0, 0.0253, 0.5], ["Cr", "4c", 0.1648, 0.5129, 0.1489], ["Cl", "2a", 0, 0.4426, 0], ["Cl", "4c", 0.0745, 0.766, 0.3151], ["Cl", "4c", 0.1122, 0.2999, 0.3333], ["Cl", "4c", 0.1711, 0.0725, 0.7085], ["Cl", "4c", 0.2212, 0.7286, 0.9745]], "relaxed_in": "r²SCAN+U+rVV10 (U = 1 eV on Cr)", "starting_structure": "a calculated one from the Alexandria database"}, "values": {"refractive_index_at_long_wavelengths": 1.84, "electronic_permittivity": 3.4, "refractive_index_at_589_nm": 1.95, "refractive_index_at_589_nm_by_polarisation": {"at 25° from a": 1.88, "at 23° from c": 1.98, "along b": 1.98}, "birefringence_at_long_wavelengths": 0.055, "birefringence_at_589_nm": 0.102, "abbe_number": null, "onset_of_direct_absorption_at_1_per_μm_eV": 2.54, "onset_above_band_gap_eV": 0.1, "onset_of_direct_absorption_at_10_per_μm_eV": 2.86, "direct_absorption_at_589_nm_per_μm": 0, "efficiency_of_an_ideal_solar_cell_0.5_μm_thick_by_direct_absorption_percent": 11.2}, "ground_state": {"method": "r²SCAN+U+rVV10", "program": "dft", "energy_above_hull_meV_per_atom": 34, "magnetic_order": "ferromagnetic"}, "notes_on_the_results": {"notes": ["Every transition is moved up by 1.53 eV, which makes the least direct gap 2.51 eV, as in HSE06. The band gap in HSE06 is 2.44 eV, and without phonons nothing is absorbed between the two.", "The transition across r²SCAN+U+rVV10's least direct gap, at the zone-boundary point k = (1, 0, −0.5), is weak: its Kane energy 2|p|²/m is 0.28 eV, as a mean over polarisations. No transition at that point up to 3.0 eV higher has a mean Kane energy of 1 eV.", "Some polarisation reaches 1 per μm at 2.51 eV, and at 2.65 eV all of them do, a spread of 0.14 eV. The first polarisation lies at 16° from c and the last at 20° from a, 87° apart.", "Up to 10 eV, the mean ε₂, smoothed by 0.1 eV, has peaks of 1.7 at 3.0 eV, 1.5 at 5.0 eV, 3.1 at 7.4 eV and 2.9 at 8.4 eV.", "The mean index rises by 0.2063 from 656 to 486 nm, for an Abbe number of 4.6, which doesn't count, since the crystal absorbs at or near those wavelengths.", "Sunlight (AM1.5G) offers 7.0 mA/cm² above the band gap of 2.44 eV, of which a film 500 nm thick on a mirror, with no reflection at its front, absorbs 5.7 by direct transitions. With only the radiative loss of a perfect absorber with that gap, a film's efficiency would be 11.2%. That is as uncertain as the absorption near the edge.", "The shift exceeds the gap that it corrects, so the strength of the absorption near the edge is uncertain. Where that absorption is strong, the index is uncertain too, even at long wavelengths. In a magnet one shift for all transitions is crude, and those within an ion's own shell, which colour many such crystals, are missing. If p, d or f levels of Pb form a band edge, spin–orbit coupling mixes them, which can brighten a weak or forbidden transition, though not one that parity forbids, and can shrink the spread between polarisations.", "The remaining notes are on the crystal's structure and ground state.", "The crystal's relaxation moved far from the starting structure.", "The crystal's relaxation began in space group P-3m1 with 15 atoms in the primitive cell, and didn't keep that symmetry.", "The gap depends on the magnetic order: on the k-points of the final runs in r²SCAN+U+rVV10, an order with opposed spins at +2.6 meV per Cr has a gap about 0.4 eV wider than the given order's."]}, "run_times": {"this_property": ["HSE06 single point with band energies (15 atoms, 18 k-points, bands at 5 k-points, spin-polarised): 53 s on 16 vCPUs (Intel Xeon).", "r²SCAN+U+rVV10 single point with independent-particle optics (15 atoms, 120 k-points, 155 bands, k·p interpolation between the k-points, spin-polarised): 2.1 min on 16 vCPUs (Intel Xeon).", "r²SCAN+U+rVV10 single point with independent-particle optics (15 atoms, 120 k-points, 1 k-point for the optics, 34 empty bands, spin-polarised): 95 s on 16 vCPUs (Intel Xeon).", "Together these used 74 vCPU-minutes."]}}